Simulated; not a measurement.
{"formula": "MgHf2Zr3N6", "space_group": "C2/m", "property": "optical response and colour of a metal", "method": {"name": "r²SCAN", "program": "dft", "known_error": "In our tests on 21 metals, its reflectance near 633 nm missed the measured one by 4 percentage points in the median, but by 19 to 28 in copper, TiN and AuAl₂, and in an earlier test by 38 in VN."}, "notes": ["The spectrum is that of independent particles, without local fields or spin–orbit coupling. The free electrons' damping isn't calculated, but taken as 0.1 eV. The transitions between bands are smeared by 0.1 eV, and their lifetimes, which would smooth peaks and dips, are left out.", "A reflectance is a flat surface's at normal incidence, and the colour is that of its mirror reflection in daylight. They and ε are means over polarisations. The film is free-standing and has that mean ε, and the sunlight is AM1.5G. The sphere is far smaller than the wavelength, and a value for a range is a mean over photon energy.", "The lowest plasmon is taken as the first energy at which ε₁ rises through zero with an ε₂ under 2, or under 5 if that zero is sharp. The strongest peak of energy loss can lie far higher."], "values": {"unscreened_plasma_energy_of_free_electrons_eV": 5.64, "least_unscreened_plasma_energy_over_polarisations_eV": 4.82, "polarisation_of_plasmon_and_onset": "in the direction in which the crystal conducts best", "lowest_plasmon_eV": 2.8, "interband_onset_eV": null, "width_of_clear_window_above_plasmon_eV": 0.0, "reflectance_percent": {"450 nm": 24, "550 nm": 72, "633 nm": 80, "650 nm": 81}, "permittivity_at_633_nm": {"ε1": -9.8, "ε2": 4.1}, "interband_ε2": {"0.5 eV": 4.0, "0.75 eV": 20, "1 eV": 39, "1.25 eV": 30, "1.5 eV": 12, "2 eV": 3.4, "3 eV": 2.3, "5 eV": 3.8}, "plasmonic_quality_−ε1/ε2_at_633_nm": 2.4, "colour_CIELAB": {"L*": 87, "a*": -8, "b*": 43, "C*": 44}, "sunlight_absorbed_by_an_opaque_piece_percent": 31, "daylight_through_a_10_nm_film_percent": 67, "width_of_hyperbolic_range_eV": 0.0, "absorption_of_a_small_sphere_in_water_um2_per_um3": {"400 to 700 nm": 48, "700 to 1350 nm": 3.6}, "mean_interband_ε2_from_800_to_2500_nm": 23}, "structure": {"cell": {"a": 5.537, "b": 9.6, "c": 5.567, "beta": 109.4}, "sites": [["Mg", "2a", 0, 0, 0], ["Hf", "4g", 0, 0.3342, 0], ["Zr", "2d", 0, 0.5, 0.5], ["Zr", "4h", 0, 0.1623, 0.5], ["N", "4i", 0.2514, 0, 0.7628], ["N", "8j", 0.2473, 0.1663, 0.2439]], "relaxed_in": "r²SCAN", "starting_structure": "a calculated one from the Alexandria database"}, "ground_state": {"method": "r²SCAN", "program": "dft", "energy_above_hull_meV_per_atom": 25, "magnetic_order": "none"}, "notes_on_the_results": {"notes": ["The free electrons' plasma energy is 5.64 eV (6.1 at 51° from a, 5.9 along b and 4.8 at 31° from c). The plasmon is given for light polarised in the direction in which the crystal conducts best. With the transitions between bands, the lowest plasmon lies at 2.80 eV, where that polarisation's ε₁ rises through zero and ε₂, with the free electrons' part, is 1.7.", "Up to 8 eV, the mean ε₂ of the transitions between bands has a local peak of 40 at 1.0 eV. For light polarised in the direction in which the crystal conducts best, the ε₂ of the transitions between bands is already over 1 at 0.3 eV, the lowest energy that is looked at, so no onset is given. It is over 1 at the plasmon, so no clear window, in which it would stay under 1, opens there.", "At 633 nm, depending on the polarisation, the reflectance runs from 74 to 83%, a contrast of 10 points by the unrounded values.", "Between 0.5 and 5 eV, a small sphere of it in water absorbs with its most prominent peak at 2.45 eV, where its cross-section for each volume is 128 μm² per μm³ and ε is −3.3 + 1.6i for the polarisation that absorbs most. The sphere's plasmon needs ε₁ near −3.5 and a small ε₂.", "From 0.64 eV to 0.86 eV, ε₁ is negative for one polarisation and positive for another, and that is the widest of several such stretches. But to count as hyperbolic it has to be larger in size than ε₂ in both, and no such range is 0.05 eV wide. Within that stretch it comes nearest at 0.72 eV, where ε is −55 + 15i at 47° from c and 25 + 41i at 28° from a."]}, "run_times": {"this_property": ["r²SCAN single point with independent-particle optics (12 atoms, 8×8×8 k-mesh, 136 bands, k·p interpolation between the k-points): 77 s on 16 vCPUs (AMD EPYC)."]}}